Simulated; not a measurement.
{"formula": "Pd2PtAg2Au2", "space_group": "C2/m", "property": "relaxed structure and formation energy", "method": {"name": "r²SCAN", "program": "dft", "known_error": "On alloys and other crystals with few anions or none in our tests, it missed measured formation enthalpies by 0.05 eV per atom and volumes by 1.5% on average. Its competing phases and elements may have used any of our builds. Put on one zero, their energies agreed within 0.13 meV per atom in nine of ten, but about one magnetic run in fifty ended in another state."}, "notes": ["A learned potential took the relaxation's first steps, and DFT finished it. No distortion of lower symmetry was looked for, except any that an order of spins or orbitals brings, so the crystal may be unstable against one.", "The values with spin–orbit coupling rest on a further run, with no atom moved. All the others leave it out.", "The hull is built from a list of measured and predicted phases of these elements, in the same method. Most of those were relaxed by a learned potential and then loosely by DFT, which in a few left the potential's cell as it was.", "In our tests the cohesive energies of 22 transition metals missed by 0.4 eV per atom on average, and a compound carries its elements' errors in proportion.", "The states at the Fermi level are averaged over about 0.1 eV.", "The formation energy is relative to fcc Pd (ferromagnetic in r²SCAN, unlike the real metal; the moments lower that metal by about 10 meV per Pd atom), fcc Pt, fcc Ag and fcc Au.", "Our list of phases has no other structure of this formula, so none was compared."], "structure": {"cell": {"a": 8.921, "b": 4.076, "c": 6.344, "beta": 98.57}, "sites": [["Pd", "4i", 0.283, 0, 0.8611], ["Pt", "2a", 0, 0, 0], ["Ag", "4i", 0.4308, 0, 0.2798], ["Au", "4i", 0.1443, 0, 0.423]], "relaxed_in": "r²SCAN", "before_relaxation": {"source": "a calculated one from the Alexandria database", "space_group": "C2/m", "cell": {"a": 9.013, "b": 4.106, "c": 6.419, "beta": 98.52}, "sites": [["Pd", "4i", 0.2832, 0, 0.8621], ["Pt", "2a", 0, 0, 0], ["Ag", "4i", 0.4306, 0, 0.2797], ["Au", "4i", 0.1442, 0, 0.4234]]}}, "values": {"formation_energy_eV_per_atom": -0.069, "energy_above_hull_meV_per_atom": 39, "cohesive_energy_eV_per_atom": 3.85, "band_gap_eV": 0.0, "states_at_fermi_level_per_eV_per_atom": 0.44, "unenhanced_sommerfeld_coefficient_mJ_per_K2_per_mol_of_atoms": 1.04, "density_g_per_cm3": 14.82, "volume_Å3_per_atom": 16.29, "magnetic_order": "none", "formation_energy_with_spin_orbit_eV_per_atom": -0.069, "band_gap_with_spin_orbit_eV": 0.0, "states_at_fermi_level_with_spin_orbit_per_eV_per_atom": 0.41, "dimensions_of_bonding": 3, "is_polar": false, "nearest_neighbours_Å": {"Pd–Ag": 2.78, "Pd–Pt": 2.8, "Pt–Au": 2.8}, "neighbours": {"Pd": "4 Ag (1 at 2.78, 1 at 2.83 and 2 at 2.84 Å), 3 Pt (1 at 2.80 and 2 at 2.86 Å), 2 Pd at 2.81 Å and 3 Au (2 at 2.86 and 1 at 2.87 Å) [cuboctahedron]", "Pt": "6 Pd (2 at 2.80 and 4 at 2.86 Å), 2 Au at 2.80 Å and 4 Ag at 2.83 Å [cuboctahedron]", "Ag": "4 Pd (1 at 2.78, 1 at 2.83 and 2 at 2.84 Å), 2 Pt at 2.83 Å, 5 Au (3 at 2.84 and 2 at 2.92 Å) and 1 Ag at 2.88 Å [cuboctahedron]", "Au": "1 Pt at 2.80 Å, 5 Ag (3 at 2.84 and 2 at 2.92 Å), 3 Au (2 at 2.85 and 1 at 2.89 Å) and 3 Pd (2 at 2.86 and 1 at 2.87 Å) [cuboctahedron]"}, "lowest_mixture_of_other_formulas": [{"formula": "Pd5Ag2Au4", "space_group": "P-1", "share_of_atoms": 0.363, "formation_energy_eV_per_atom": -0.114, "structure_is_from": "Alexandria"}, {"formula": "PtAg", "space_group": "R-3m", "share_of_atoms": 0.286, "formation_energy_eV_per_atom": -0.082, "structure_is_from": "the Materials Project"}, {"formula": "Pd2AgAu3", "space_group": "Fddd", "share_of_atoms": 0.264, "formation_energy_eV_per_atom": -0.126, "structure_is_from": "Alexandria"}, {"formula": "Pd3Ag3Au2", "space_group": "Pmmm", "share_of_atoms": 0.088, "formation_energy_eV_per_atom": -0.113, "structure_is_from": "Alexandria"}], "energy_above_that_mixture_meV_per_atom": 39}, "notes_on_the_results": {"notes": ["No lower state came from starting with parallel or opposed spins."]}, "run_times": {"relaxation_and_ground_state": ["The learned potential PET-MAD, first guess at the structure, which DFT may not use (7 atoms): 14 s on 4 vCPUs (AMD EPYC).", "r²SCAN single point, 7 runs (7 atoms): from 11 s (288 k-points, light settings) to 22 s (288 k-points, spin-polarised, light settings) on 4 vCPUs (AMD EPYC), summing to 1.9 min.", "r²SCAN single point, 5 runs: from 10 s (7 atoms, 784 k-points) to 19 s (14 atoms, 192 k-points, spin-polarised, light settings) on 16 vCPUs (AMD EPYC), summing to 76 s.", "r²SCAN relaxation (7 atoms, 360 k-points, 5 steps): 7 s on 16 vCPUs (AMD EPYC).", "r²SCAN single point with band energies (7 atoms, 400 k-points, bands at 546 k-points): 12 s on 16 vCPUs (AMD EPYC).", "r²SCAN single point with density of states (7 atoms, 192 k-points, 1,536-point k-mesh for the density of states): 9 s on 16 vCPUs (AMD EPYC).", "r²SCAN+SOC single point with density of states (7 atoms, 192 k-points, 1,536-point k-mesh for the density of states): 42 s on 16 vCPUs (AMD EPYC).", "Together these used 48 vCPU-minutes."]}}